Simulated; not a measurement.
{"formula": "CaGeO3", "space_group": "P-1", "property": "point defect", "of": {"defect": "Ca on Ge's site", "site": ["Ge", "2i", 0.4466, 0.7738, 0.0945]}, "method": {"name": "r²SCAN supercell at one k-point, searched from several starting structures in PBEsol, corrected for its size, and set against HSE06's band edges", "program": "VASP 6.6.1, with our DFT code for the band edges and the permittivity, and pydefect 0.10.1 for the correction"}, "notes": ["The remaining notes are on the crystal's structure and ground state.", "A real form can lie above another if it is made at high pressure or temperature. DFT can also misrank two forms, as r²SCAN puts rutile above anatase, and hcp Co above bcc.", "The gap in r²SCAN is typically 20 to 30% too narrow, by our tests."], "caution": "Some of these results are doubtful; see the notes after them.", "values": {"stable_charges": null, "transition_levels": null, "formation_energy_with_fermi_level_at_valence_band_top_eV": null, "formation_energy_with_fermi_level_in_mid_gap_eV": null}, "structure": {"cell": {"a": 7.301, "b": 7.543, "c": 8.135, "alpha": 103.48, "beta": 94.69, "gamma": 90.11}, "sites": [["Ca", "2i", 0.0305, 0.2536, 0.0124], ["Ca", "2i", 0.2586, 0.9268, 0.7078], ["Ca", "2i", 0.2613, 0.426, 0.7084], ["Ge", "2i", 0.2221, 0.5558, 0.3223], ["Ge", "2i", 0.2251, 0.1063, 0.3184], ["Ge", "2i", 0.4466, 0.7738, 0.0945], ["O", "2i", 0.026, 0.5735, 0.192], ["O", "2i", 0.0278, 0.0239, 0.1883], ["O", "2i", 0.2252, 0.6373, 0.538], ["O", "2i", 0.2304, 0.1267, 0.5321], ["O", "2i", 0.2594, 0.3197, 0.2707], ["O", "2i", 0.2892, 0.7257, 0.9194], ["O", "2i", 0.3165, 0.2292, 0.904], ["O", "2i", 0.4186, 0.6296, 0.2387], ["O", "2i", 0.421, 0.9969, 0.2261]], "relaxed_in": "r²SCAN", "starting_structure": "a measured one from the Crystallography Open Database"}, "ground_state": {"method": "r²SCAN", "program": "our DFT code", "energy_above_hull_meV_per_atom": 12, "magnetic_order": "none"}, "notes_on_the_results": {"notes": ["Charges from +2 to −2 were calculated, in a supercell of 60 atoms whose images lie 9.7 Å apart. There, at one mean-value k-point, away from Γ, VASP relaxed 149 defect structures with PBEsol, and then, with r²SCAN, the best at each charge that the defect held. A relaxation stops, often at its first step in the second functional, once it is predicted to gain under 4 meV more in the first or 8 meV in the second, and that gain is counted. One that runs out of steps may have up to 50 meV left. The size correction (after Kumagai and Oba) uses a static permittivity of 7.3 to 8.2 by axis. Each of three sites of Ge had its own search through the charges. The numbers here are for the site Ge3, on which the defect costs least in PBEsol at a charge of −2.", "The band edges are HSE06's, by our DFT code, 5.4 eV apart. Aligned by the mean electrostatic potential, HSE06's valence-band top lies 0.79 eV below r²SCAN's, and its conduction-band bottom 0.36 eV above r²SCAN's, whose gap is 4.28 eV with the supercell's settings. Unless it is said below, a deep level stays put while those edges move, so its depth changes by that edge's shift.", "The defect's levels aren't settled, since at a charge of +2 and −2 the whole cell rearranged. Started from the same rearrangement, the perfect supercell gains nothing that matters in PBEsol, so the rearrangement is the defect's own, and reaches too far for this cell.", "The study goes on without counting those runs of the defect, so none of the numbers below is settled. As the Fermi level rises through the gap, the defect's charge goes from +2 to +1, then 0, then −1, then −2. (+2/+1) lies 0.97 eV above the valence-band top and 4.45 eV below the conduction-band bottom. (+1/0) lies 1.42 eV above the valence-band top and 4.00 eV below the conduction-band bottom. (0/−1) lies 2.16 eV above the valence-band top and 3.27 eV below the conduction-band bottom. (−1/−2) lies 3.00 eV above the valence-band top and 2.42 eV below the conduction-band bottom.", "At a charge of −2, it has 4 O at 2.12 to 2.30 Å, where Ge had 4 O at 1.72 to 1.80 Å, and lies 0.7 Å off the site. At a charge of −1, with one unpaired electron and 87% of the atoms' spin on two O, it has 4 O at 2.08 to 2.29 Å, where Ge had 4 O at 1.72 to 1.80 Å, and lies 0.8 Å off the site. At a charge of 0, it has 5 O at 2.07 to 2.53 Å, where Ge had 4 O at 1.72 to 1.80 Å (of which 1 O is now 2.53 Å away), and lies 1.2 Å off the site, and one O atom has moved 1.2 Å off its site, and two O have formed a bond of 1.47 Å. At a charge of +1, with one unpaired electron and 88% of the atoms' spin on four O, it has 6 O at 2.09 to 2.49 Å, where Ge had 4 O at 1.72 to 1.80 Å, and lies 1.3 Å off the site, and one O atom has moved 1.2 Å off its site, and two O have formed a bond of 1.42 Å. At a charge of +2, with two unpaired electrons and 89% of the atoms' spin on four O, it has 6 O at 2.17 to 2.55 Å, where Ge had 4 O at 1.72 to 1.80 Å, and lies 1.4 Å off the site, and one O atom has moved 1.2 Å off its site, and two O have formed a bond of 1.38 Å.", "Formation energy, not settled: 4.09 eV with the Fermi level in mid-gap (2.26 eV at the valence-band top and −1.04 eV at the conduction-band bottom), under the conditions of growth that favour the defect most, with chemical potentials, counted from the elements at 0 K, of −5.89 eV for Ca and −3.45 eV for Ge, in equilibrium with O₂ gas at 1000 K and 1 bar, solid CaGe₂O₅ from the Materials Project and solid Ca₂GeO₄ from the Materials Project. Under the conditions that favour it least, it costs 1.72 eV more. Where the energy is below zero, the defect would form until it had moved the Fermi level. These energies put the crystal 3 meV per atom above its competing phases of other formulas, which is within the functional's error, so it is taken as level with them, which narrows the chemical potentials' range or fixes them.", "At a charge of −2 the defect can capture a hole from the valence-band top, which frees 3.00 eV. Its luminescence isn't settled, since its levels aren't, so these numbers are only for information. The atoms then move, by 2.4 amu^½ Å in mass-weighted distance, and give 0.82 eV to phonons, so the emission peaks at 2.19 eV. Of that relaxation, 0.38 eV is the correction for the cell's size, mostly for the ions' polarisation beyond it. The motion and its forces are only those within the cell. By the forces that set off that motion, the phonons' mean energy is 51 meV, and so the Huang–Rhys factor is 16. That makes the band 0.48 eV wide at half its height in the cold, and 0.55 eV at 300 K. The two states' parabolas cross 1.5 eV up, which is the classical barrier to capture without light. Any error in HSE06's gap passes into these energies.", "At a charge of +2, 0, −1 and −2 at least one starting structure didn't settle, or rearranged the whole cell, and is left out.", "The levels on the other sites are only for information, and are from r²SCAN's energies, counted from HSE06's valence-band top. On Ge1 it costs 0.21 eV more in mid-gap, and has (+3/+2) at 0.45 eV; (+2/0) at 1.14 eV; (0/−1) at 1.84 eV; (−1/−2) at 3.08 eV, though that isn't settled. On Ge2 it costs 0.16 eV more in mid-gap, and has (+3/0) unsettled at 1.15 eV; (0/−1) at 2.53 eV; (−1/−2) at 3.47 eV, though that isn't settled. On Ge1 and Ge2 the levels aren't settled, since at a charge of +4, +2, +1 and 0 the whole cell rearranged. Started from the same rearrangement, the perfect supercell gains nothing that matters in PBEsol, so the rearrangement is the defect's own, and reaches too far for this cell. So a lower state on another site may have been missed.", "These further numbers aren't settled. States at a charge of +2 and −2 aren't counted, since the whole cell rearranged. If they are counted, then by r²SCAN's own states, at +2, +1, 0, −1 and −2, (+2/+1) lies 1.28 eV above the valence-band top, and (−1/−2) lies 2.63 eV above the valence-band top. The formation energy in mid-gap is then 4.01 eV, under the conditions of growth that favour the defect most.", "Each charge's spin was chosen at a k-point that splits degenerate levels, and in PBEsol unless another came close there, so a higher one may be the true one. This Ca has no valence electron left to give once the defect's charge is −2, so at 0 the further holes are on the host's atoms. Only the nearest neighbours are listed, so longer bonds may be left out. An element's sites are numbered in the order in which the structure lists them.", "The remaining notes are on the crystal's structure and ground state.", "The crystal lies 12 meV per atom above another structure of this formula, one from the Materials Project in space group I4_1/a."], "on_the_method": {"known_error": "This sort of defect wasn't checked systematically, but donors' levels deeper than 0.1 eV were 0.4 eV from measured ones on average, and anion vacancies' 0.6 eV; formation energies were 0.5 eV off for Schottky and Frenkel pairs, nearly all in halides, and a like calculation of neutral oxygen vacancies was 0.8 eV off."}}, "run_times": {"this_property": ["Our DFT code, r²SCAN single point (30 atoms, 24 k-points): 8 s on 16 vCPUs (AMD EPYC).", "Our DFT code, HSE06 single point with band energies (30 atoms, 18 k-points, bands at 6 k-points): 3.8 min on 16 vCPUs (AMD EPYC).", "Our DFT code, r²SCAN single point with band energies (30 atoms, 48 k-points, bands at 4 k-points): 12 s on 16 vCPUs (AMD EPYC).", "Our DFT code, r²SCAN DFPT Γ-point phonons, permittivity and Born charges with their ground state (30 atoms, 24 k-points, further k-points of its own for the field's response): 2.0 min on 16 vCPUs (AMD EPYC).", "pydefect, finite-size charge corrections, 136 runs: 1 to 4 s each on 4 vCPUs, summing to 4.8 min.", "Its runs, timed or not, include those on the perfect crystal, and any on an element, but not those behind its hull of competing phases."]}}